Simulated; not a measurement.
{"formula": "Y2Sn", "space_group": "Pnma", "property": "orbital make-up of the electronic states", "method": {"name": "r²SCAN, with Löwdin's projections of the states", "program": "our DFT code", "known_error": "In our tests on 61 crystals, our DFT code and VASP agreed within 0.05 eV on a centre and 1 point on a share nine times in ten, but another choice of orbitals often changes a share by 10 to 60% of itself, and typically moves a centre by 0.1 eV, or by 0.3 for an early metal's d and 0.7 for a metal's p."}, "notes": ["Our DFT code projects the states on free atoms' orbitals, made orthogonal by Löwdin's method, and our own script averages over energy, so counts and shares are approximate.", "A shell's centre is the mean energy of the middle 80% of its filled states, over all its element's atoms, and its marks are the means around their 10% and 90% points. Its count includes its share of the bonds, so a formally empty shell has one too.", "Energies are from the Fermi level, and states are counted down to −17 eV. A shell may have gaps between its marks, so its centre is a mean and needn't be a level. Weight in a distant band can pull a mark far out, and the centre too.", "Densities of states are of both spins, and are converged to about 5%, except beside narrow peaks and in dips. Those at the Fermi level are averaged over about 0.1 eV, so beside a steep edge they take in its tail.", "The rest of the states lies in shells that aren't named, such as most elements' outer s, or in no orbital, as between the atoms. Most metals' empty p shells aren't projected on, so their neighbours' counts and shares take in part of that weight.", "The d shell of Y is wide enough to take in part of the neighbours' states, so its weight in the filled states and at the Fermi level can be too high.", "These states are calculated without spin–orbit coupling, which would split Sn 5p."], "values": {"filled_shells": {"Y 4d": {"electrons_per_atom": 2.1, "centre_eV": -1.64, "lower_mark_eV": -5.1, "upper_mark_eV": -0.4}, "Sn 5s": {"electrons_per_atom": 1.3, "centre_eV": -7.66, "lower_mark_eV": -8.2, "upper_mark_eV": -6.2}, "Sn 5p": {"electrons_per_atom": 3.2, "centre_eV": -2.35, "lower_mark_eV": -3.7, "upper_mark_eV": -1.2}}, "states_at_the_fermi_level_per_eV_per_atom": 0.48, "mean_states_per_eV_per_atom_in_ranges_from_the_fermi_level": {"−1.5 to 0 eV": 0.64, "−0.3 to 0 eV": 0.36, "0 to 0.3 eV": 0.91, "0 to 1.5 eV": 0.95}, "shares_at_the_fermi_level_percent": {"Y 4d": 86, "Sn 5p": 7, "the rest": 7}, "states_at_the_fermi_level_per_eV_per_atom_of_its_element": {"Y 4d": 0.62, "Sn 5s": 0.005, "Sn 5p": 0.096}}, "structure": {"cell": {"a": 6.841, "b": 4.822, "c": 10.302}, "sites": [["Y", "4c", 0.0708, 0.25, 0.2073], ["Y", "4c", 0.1646, 0.25, 0.5472], ["Sn", "4c", 0.2026, 0.25, 0.868]], "relaxed_in": "r²SCAN", "starting_structure": "a calculated one from the Open Quantum Materials Database"}, "ground_state": {"method": "r²SCAN", "program": "our DFT code", "energy_above_hull_meV_per_atom": 70, "magnetic_order": "none"}, "notes_on_the_results": {"notes": ["Within 1.5 eV of the Fermi level the density of states, per eV and atom and averaged over about 0.1 eV, is highest (1.26) at −0.65 eV. It stays above half of that from −0.83 to −0.38 eV. Within 1.5 eV of the Fermi level it is lowest (0.22) at −1.00 eV."]}, "run_times": {"this_property": ["Our DFT code, r²SCAN single point with density of states (12 atoms, 160 k-points, 980-point k-mesh for the density of states): 47 s on 16 vCPUs (AMD EPYC)."]}}